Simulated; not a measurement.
{"formula": "La5CoAg2", "space_group": "Pbam", "property": "plasma frequency and Fermi velocity", "method": {"name": "r²SCAN", "program": "The DFT code and BoltzTraP2 26.3.1", "known_error": "In our tests on 28 metals, its plasma frequencies missed the measured ones by 13% in the median and were mostly too high, most of all in the magnets Fe and FeSn, at 1.7 and 2.6 times the measured."}, "notes": ["BoltzTraP2 interpolated the bands from 1376 irreducible k-points. The sums over the Fermi surface are at 300 K, without spin–orbit coupling. The plasma frequency is Drude's, unscreened. All electrons are taken to have one mean free path λ, which isn't calculated. Correlations that make electrons heavier are left out.", "These are the figures of the magnetic order that is given, and can change much with that order.", "The remaining notes are on the crystal's structure and ground state.", "r²SCAN puts the magnetic metals Cr, Fe and Co too low in energy beside many of their compounds, so one that has been made can seem unstable, most of all where that element is among its competing phases."], "caution": "The crystal's structure or ground state is in some doubt; see the notes after the results.", "values": {"plasma_frequency_eV": 2.05, "rms_fermi_velocity_1e5_m_per_s": 2.05, "resistivity_times_mean_free_path_1e-16_ohm_m2": 26.0, "lowest_plasma_frequency_eV": 1.65, "highest_plasma_frequency_eV": 2.46, "resistivity_times_mean_free_path_along_best_axis_1e-16_ohm_m2": 20.1, "resistivity_times_mean_free_path_along_worst_axis_1e-16_ohm_m2": 36.0, "spin_polarisation_of_current_percent": 5}, "structure": {"cell": {"a": 9.261, "b": 12.919, "c": 4.019}, "sites": [["La", "2a", 0, 0, 0], ["La", "4g", 0.1497, 0.296, 0], ["La", "4h", 0.1638, 0.5649, 0.5], ["Co", "2c", 0, 0.5, 0], ["Ag", "4h", 0.0726, 0.824, 0.5]], "relaxed_in": "r²SCAN", "starting_structure": "a calculated one from the Alexandria database"}, "ground_state": {"method": "r²SCAN", "program": "dft", "energy_above_hull_meV_per_atom": 23, "magnetic_order": "ferromagnetic", "kind_of_order_is_decided_in_this_method": false}, "notes_on_the_results": {"notes": ["The plasma frequency is 2.46 eV along c, 1.95 along b and 1.65 along a, with a root mean square of 2.05.", "The resistivity times λ is 20.1 × 10⁻¹⁶ Ω m² along c, 26.4 along b and 36.0 along a, with a harmonic mean of 26.0.", "The mean plasma frequency is 1.49 eV for the majority spin and 1.41 eV for the minority spin, which add in squares. In these sums the two spins have 0.59 and 0.56 states per eV and atom, with root-mean-square velocities of 2.08 and 2.01 × 10⁵ m/s. With one relaxation time, the current's spin polarisation is 5%, in favour of the majority spin.", "The remaining notes are on the crystal's structure and ground state.", "DFT often gives a metal weak moments that the real one lacks, so this one's may not be real."]}, "run_times": {"this_property": ["r²SCAN single point with band energies, 11 runs (16 atoms, 192 k-points, spin-polarised): from 3.7 min (bands at 204 k-points) to 6.8 min (bands at 528 k-points) on 16 vCPUs (AMD EPYC), summing to 53 min.", "BoltzTraP2, band interpolation and Boltzmann transport, 5 runs (16 atoms, 24 bands): from 5 s (40 irreducible k-points) to 14 s (1,376 irreducible k-points) on 4 vCPUs, summing to 38 s.", "Together these used 14 vCPU-hours."]}}